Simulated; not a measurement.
{"formula": "YNiAl2", "space_group": "Cmmm", "property": "Bader charges", "method": {"name": "r²SCAN, with Bader's analysis of the density", "program": "our DFT code", "known_error": "In our tests on over 100 crystals, our DFT code's and VASP's mean charges of an element differed by 0.01 e in the median, and by about 0.3 e at most, in perchlorates, where our DFT code's match a calculation with all the electrons."}, "notes": ["Sites are numbered by element in the order of the structure's list, and are given only where an element's atoms differ by 0.05 e or more.", "A Bader charge is not an oxidation state: in a salt it's usually smaller, and in an alloy it also counts how the atoms share the space.", "Our own script averages the atoms' charges, and gives any maximum of the density on a bond between two like atoms of a non-metal or metalloid to those atoms.", "Electrons between the atoms, as in an electride, count as an atom's unless the density has a maximum there."], "values": {"mean_charges_e": {"Y": 1.65, "Ni": -2.63, "Al": 0.49}, "charges_of_unlike_sites_e": {"Al1": 1.32, "Al2": 1.1, "Al3": -0.23}, "mean_basin_volumes_Å3": {"Y": 16.3, "Ni": 25.4, "Al": 15.9}}, "structure": {"cell": {"a": 4.176, "b": 17.599, "c": 4.002}, "sites": [["Y", "4i", 0, 0.3586, 0], ["Ni", "4j", 0, 0.0739, 0.5], ["Al", "2a", 0, 0, 0], ["Al", "2c", 0.5, 0, 0.5], ["Al", "4j", 0, 0.2078, 0.5]], "relaxed_in": "r²SCAN", "starting_structure": "a calculated one from the Open Quantum Materials Database"}, "ground_state": {"method": "r²SCAN", "program": "our DFT code", "energy_above_hull_meV_per_atom": 77, "magnetic_order": "none"}, "notes_on_the_results": {"notes": ["The remaining notes are on the crystal's structure and ground state.", "The crystal lies 77 meV per atom above another structure of this formula, one from the Materials Project in space group Cmcm."]}, "run_times": {"this_property": ["Our DFT code, r²SCAN single point with Bader charges (8 atoms, 576 k-points): 50 s on 4 vCPUs (Intel Xeon)."]}}